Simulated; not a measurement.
{"formula": "YPd2Au8", "space_group": "C2/m", "property": "orbital make-up of the electronic states", "method": {"name": "r²SCAN, with Löwdin's projections of the states", "program": "our DFT code", "known_error": "In our tests on 61 crystals, our DFT code and VASP agreed within 0.05 eV on a centre and 1 point on a share nine times in ten, but another choice of orbitals often changes a share by 10 to 60% of itself, and typically moves a centre by 0.1 eV, or by 0.3 for an early metal's d and 0.7 for a metal's p."}, "notes": ["Our DFT code projects the states on free atoms' orbitals, made orthogonal by Löwdin's method, and our own script averages over energy, so counts and shares are approximate.", "A shell's centre is the mean energy of the middle 80% of its filled states, over all its element's atoms, and its marks are the means around their 10% and 90% points. Its count includes its share of the bonds, so a formally empty shell has one too.", "Energies are from the Fermi level, and states are counted down to −12 eV, or −17 for Y 4d. A shell may have gaps between its marks, so its centre is a mean and needn't be a level. Weight in a distant band can pull a mark far out, and the centre too.", "Densities of states are of both spins, and are converged to about 5%, except beside narrow peaks and in dips. Those at the Fermi level are averaged over about 0.1 eV, so beside a steep edge they take in its tail.", "The d shell of Y is wide enough to take in part of the neighbours' states, so its weight in the filled states and at the Fermi level can be too high.", "These states are calculated without spin–orbit coupling, which would split Au 5d."], "caution": "Some of these results are doubtful; see the notes after them.", "structure": {"cell": {"a": 15.092, "b": 4.106, "c": 6.518, "beta": 104.46}, "sites": [["Y", "2a", 0, 0, 0], ["Pd", "4i", 0.2744, 0, 0.3667], ["Au", "4i", 0.0973, 0, 0.4559], ["Au", "4i", 0.1845, 0, 0.9137], ["Au", "4i", 0.3586, 0, 0.8076], ["Au", "4i", 0.45, 0, 0.2805]], "relaxed_in": "r²SCAN", "starting_structure": "a calculated one from the Alexandria database"}, "values": {"filled_shells": {"Y 4d": {"electrons_per_atom": 2.2, "centre_eV": -3.61, "lower_mark_eV": -6.5, "upper_mark_eV": -0.4}, "Pd 4d": {"electrons_per_atom": 9.5, "centre_eV": -2.14, "lower_mark_eV": -4.8, "upper_mark_eV": -0.9}, "Au 5d": {"electrons_per_atom": 9.7, "centre_eV": -4.46, "lower_mark_eV": -6.2, "upper_mark_eV": -2.4}}, "states_at_the_fermi_level_per_eV_per_atom": 0.37, "mean_states_per_eV_per_atom_in_ranges_from_the_fermi_level": {"−1.5 to 0 eV": 0.72, "−0.3 to 0 eV": 0.38, "0 to 0.3 eV": 0.37, "0 to 1.5 eV": 0.32}, "shares_at_the_fermi_level_percent": {"Pd 4d": 23, "Au 5d": 18, "Y 4d": 16, "the rest": 44}, "states_at_the_fermi_level_per_eV_per_atom_of_its_element": {"Y 4d": 0.63, "Pd 4d": 0.46, "Au 5d": 0.091}}, "ground_state": {"method": "r²SCAN", "program": "our DFT code", "energy_above_hull_meV_per_atom": 29, "magnetic_order": "none"}, "notes_on_the_results": {"notes": ["Within 1.5 eV of the Fermi level the density of states, per eV and atom and averaged over about 0.1 eV, is highest (1.46) at −1.25 eV. Within 1.5 eV of the Fermi level it is lowest (0.24) at +0.65 eV.", "The rest of the states lies in shells that aren't named, such as most elements' outer s, or in no orbital, as between the atoms. At the Fermi level it is so large that the named shells are a poor description. Most metals' empty p shells aren't projected on, so their neighbours' counts and shares take in part of that weight."]}, "run_times": {"this_property": ["Our DFT code, r²SCAN single point with density of states (11 atoms, 486 k-points, 3,179-point k-mesh for the density of states): 2.5 min on 16 vCPUs (Intel Xeon)."]}}